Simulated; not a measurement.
{"formula": "NaBi2Sb3O11", "space_group": "Pn-3", "property": "effective masses", "method": {"name": "r²SCAN without spin–orbit coupling or phonons, as the bare bands' conductivity masses, averaged over each edge's carriers at 300 K", "program": "The DFT code and BoltzTraP2 26.3.1", "known_error": "We have no test on bands as narrow as its holes', whose masses depend strongly on the functional, and whose real carriers often hop as small polarons, while in our tests the electrons' masses of 12 semiconductors were 8% off HSE06's."}, "notes": ["The distance to the next band is the least at one k-point, among the states within 0.1 eV of the edge.", "Spin–orbit coupling on its heavy atoms can change the masses markedly."], "caution": "Some of these results are doubtful; see the notes after them.", "values": {"electron_mass_mₑ": 2.0, "electron_density_of_states_mass_mₑ": 1.9, "effective_density_of_conduction_states_at_300_K_per_cm3": 6.8e+19, "conduction_bottom_at": "Γ", "distance_to_the_next_conduction_band_eV": 0.33, "hole_mass_mₑ": 14, "hole_density_of_states_mass_mₑ": 13, "effective_density_of_valence_states_at_300_K_per_cm3": 1.2e+21, "valence_top_at": "R", "distance_to_the_next_valence_band_eV": 0.0}, "structure": {"origin_choice": 2, "cell": {"a": 9.526}, "sites": [["Na", "4b", 0, 0, 0], ["Bi", "8e", 0.3764, 0.3764, 0.3764], ["Sb", "12g", 0.0892, 0.75, 0.25], ["O", "8e", 0.1478, 0.1478, 0.1478], ["O", "12f", 0.6132, 0.25, 0.25], ["O", "24h", 0.04, 0.0898, 0.7505]], "relaxed_in": "r²SCAN", "starting_structure": "a measured one from the Crystallography Open Database"}, "ground_state": {"method": "r²SCAN", "program": "dft", "energy_above_hull_meV_per_atom": 0, "magnetic_order": "none"}, "notes_on_the_results": {"notes": ["Three bands meet at the valence top, to within 5 meV.", "With spin–orbit coupling the conduction bottom is at R, so the electrons' masses may differ from these.", "The remaining notes are on the crystal's structure and ground state.", "Without spin–orbit coupling, a wide gap in r²SCAN of an oxide of Bi is typically within about 10% of the measured edge of absorption."]}, "run_times": {"this_property": ["r²SCAN single point with band energies, 6 runs (68 atoms, 3×3×3 k-mesh): from 12 s (bands at 8 k-points) to 4.9 min (bands at 320 k-points) on 16 vCPUs (AMD EPYC), summing to 12 min.", "BoltzTraP2, band interpolation and Boltzmann transport (68 atoms, 12 bands, 167 irreducible k-points): 6 s on 4 vCPUs (AMD EPYC).", "Together these used 3.3 vCPU-hours."]}}